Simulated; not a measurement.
{"formula": "Cu2In2O5", "space_group": "Pna2_1", "property": "magnetic ordering temperature, exchange couplings and magnons", "method": {"name": "r²SCAN fit to collinear orders' energies, with a classical Monte Carlo", "program": "The DFT code and UppASD 6.0.2", "known_error": "On insulators in our tests, it came within a quarter of the measured ordering temperature for 8 of 17, and was mostly too high."}, "notes": ["The couplings are from the energies of collinear orders, with the relaxed crystal held. 21 runs were made, in cells of up to 72 atoms. The k-meshes have 12 to 24 points.", "The Curie–Weiss temperature is much rougher than an ordering temperature, and can have the wrong sign where couplings compete.", "With the same couplings, quantum spins S would have mean-field and Curie–Weiss temperatures (S + 1)/S times as large as these classical ones.", "An element's sites are numbered as they come in the structure.", "The remaining notes are on the crystal's structure and ground state.", "r²SCAN can choose the wrong magnetic order, or give one to a crystal that really has none."], "caution": "Some of these results are doubtful; see the notes after them.", "values": {"neel_temperature_K": null}, "structure": {"cell": {"a": 10.576, "b": 3.296, "c": 12.301}, "sites": [["Cu", "4a", 0.0095, 0.1631, 0], ["Cu", "4a", 0.2401, 0.3466, 0.1062], ["In", "4a", 0.0384, 0.2907, 0.718], ["In", "4a", 0.2117, 0.2885, 0.3886], ["O", "4a", 0.071, 0.2115, 0.1503], ["O", "4a", 0.0776, 0.7755, 0.3593], ["O", "4a", 0.1244, 0.1893, 0.5528], ["O", "4a", 0.1723, 0.7911, 0.7467], ["O", "4a", 0.1787, 0.295, 0.9558]], "relaxed_in": "r²SCAN", "starting_structure": "a measured one from the Crystallography Open Database"}, "ground_state": {"method": "r²SCAN", "program": "dft", "energy_above_hull_meV_per_atom": 25, "magnetic_order": "antiferromagnetic"}, "notes_on_the_results": {"notes": ["This fit gave KCuF₃ five times its measured temperature, so with spins on Cu none of the figures below is given as a value.", "They are fitted to E = −Σ J e·e over pairs of unit vectors, so a positive J favours parallel spins. There are 16 couplings, out to 6.4 Å, which take in those of longer bonds. The fit has no separate term for 2 bonds within that reach. The fit misses the energies by 0.01 meV per spin, where those energies span 23 meV per spin. The spins are Cu1 1.0 and Cu2 1.0 μB, by the orders' net moments.", "The chief couplings in meV, each with the first atom's number of such neighbours and how their spins lie: Cu1–Cu2 +7.9 (1 at 2.83 Å, parallel), +8.6 (1 at 3.13 Å, parallel), −0.40 (1 at 3.86 Å, parallel), +3.9 (1 at 4.53 Å, parallel), +0.18 (1 at 5.62 Å, opposed), +0.12 (1 at 5.75 Å, opposed), +0.21 (1 at 5.77 Å, opposed), +0.17 (1 at 5.96 Å, opposed); Cu1–Cu1 +0.22 (2 at 3.30 Å, parallel), +0.17 (2 at 5.32 Å, parallel), −0.20 (2 at 5.95 Å, parallel), −1.3 (2 at 6.25 Å, opposed); Cu2–Cu2 +0.16 (2 at 3.30 Å, parallel), +0.13 (2 at 5.33 Å, parallel), −0.22 (2 at 5.92 Å, parallel), −1.3 (2 at 6.37 Å, opposed).", "All of one atom's couplings add up to: Cu1 +22.3, Cu2 +22.0 meV. In such a sum each counts as positive where it favours this order. In the model, parallel spins lie 1.9 meV per spin above this order, with the structure held.", "In the model this order is stable against every small turn, so no spiral, canting or other order lies lower.", "In a classical Monte Carlo (UppASD) it orders at 47 K, against 86 K in mean field. The Curie–Weiss temperature is +71 K.", "Magnons, by UppASD's linear spin-wave theory without anisotropy: their band is 84 meV wide, and long waves travel at 4.7 km/s in the fastest direction and 2.5 in the slowest.", "The remaining notes are on the crystal's structure and ground state.", "Without a U, the gap in r²SCAN of a compound with moments on an open d shell can be several times too narrow."]}, "run_times": {"this_property": ["r²SCAN single point, 19 runs (spin-polarised): from 29 s (36 atoms, 24 k-points) to 5.1 min (72 atoms, 12 k-points) on 16 vCPUs, summing to 30 min.", "r²SCAN single point, 2 runs (36 atoms, 24 k-points, spin-polarised): 2.4 to 2.5 min each on 4 vCPUs (Intel Xeon).", "UppASD, classical Heisenberg Monte Carlo temperature scan with the model's ground state and spin waves (8 spins and 64 couplings per cell, supercells of some thousands of spins): 35 s on 16 vCPUs (AMD EPYC).", "Together these used 8.4 vCPU-hours."]}}